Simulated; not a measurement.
{"formula": "GaN", "space_group": "F-43m", "property": "the optical frequencies, with the atoms that move in each", "method": {"name": "lattice dynamics at Γ, starting from the crystal as relaxed in HSE06+D3", "program": "our DFT code", "run_in": "HSE06+D3", "as_run": ["Our DFT code calculated the vibrations at Γ by perturbation theory in HSE06+D3, for the relaxed crystal."], "in_general": "The harmonic frequencies at the zone centre of the primitive cell are calculated in the ground state's own method and magnetic order, for a metal or an insulator. They leave out the longitudinal shift, anharmonicity and the rest of the zone, so they can't show that a crystal is stable. Against 15 or more crystals' measurements, r²SCAN's and HSE06's highest frequency was typically 2 or 3% off, more if soft. Our DFT code gives the force constants, or VASP the forces on displaced atoms, from which our own scripts take them. The scripts impose the crystal's symmetry and the acoustic sum rule, and find the modes."}, "notes": ["Our DFT code calculated the vibrations at Γ by perturbation theory in HSE06+D3, for the relaxed crystal."], "values": {"lowest_optical_vibration_at_Γ_in_cm⁻¹": 568, "highest_vibration_at_Γ_without_the_longitudinal_shift_in_cm⁻¹": 568}, "structure": {"cell": {"a": 4.465}, "sites": [["Ga", "4a", 0, 0, 0], ["N", "4c", 0.25, 0.25, 0.25]], "relaxed_in": "HSE06+D3", "starting_structure": "a calculated one from the Open Quantum Materials Database"}, "notes_on_the_results": {"notes": ["Optical vibrations at Γ in cm⁻¹: 568 (×3). Its kinetic energy is 83% N and 17% Ga. In a polar crystal these are the transverse frequencies.", "Each element's frequency in cm⁻¹, if one of its atoms moved in every primitive cell, all in step, with the other atoms held, as a root mean square over sites and directions: Ga 232 and N 519. That leaves out the forces between an atom and its own copies, the nearest 3.2 Å away, so an atom that moved alone could be far faster. The root mean square of all the frequencies at Γ, with the three acoustic ones as zero, is 402 cm⁻¹."]}, "run_times": {"this_calculation": ["Our DFT code, HSE06+D3 DFPT Γ-point phonons with their ground state (2 atoms, 9×9×9 k-mesh): 43 s on 16 vCPUs (AMD EPYC)."]}}